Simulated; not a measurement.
{"formula": "MoPt12Zn3", "space_group": "P4/mmm", "property": "plasma frequency and Fermi velocity", "method": {"name": "r²SCAN", "program": "The DFT code and BoltzTraP2 26.3.1", "known_error": "In our tests on 28 metals, its plasma frequencies missed the measured ones by 13% in the median and were mostly too high, most of all in the magnets Fe and FeSn, at 1.7 and 2.6 times the measured."}, "notes": ["BoltzTraP2 interpolated the bands from 588 irreducible k-points. The sums over the Fermi surface are at 300 K, without spin–orbit coupling. The plasma frequency is Drude's, unscreened. All electrons are taken to have one mean free path λ, which isn't calculated. Correlations that make electrons heavier are left out.", "These are the figures of the magnetic order that is given, and can change much with that order."], "caution": "The crystal's structure or ground state is in some doubt; see the notes after the results.", "values": {"plasma_frequency_eV": 3.88, "rms_fermi_velocity_1e5_m_per_s": 3.25, "resistivity_times_mean_free_path_1e-16_ohm_m2": 11.5, "lowest_plasma_frequency_eV": 2.61, "highest_plasma_frequency_eV": 4.38, "resistivity_times_mean_free_path_along_best_axis_1e-16_ohm_m2": 9.19, "resistivity_times_mean_free_path_along_worst_axis_1e-16_ohm_m2": 23.6, "spin_polarisation_of_current_percent": 2}, "structure": {"cell": {"a": 3.905, "c": 15.615}, "sites": [["Mo", "1a", 0, 0, 0], ["Pt", "1c", 0.5, 0.5, 0], ["Pt", "1d", 0.5, 0.5, 0.5], ["Pt", "2h", 0.5, 0.5, 0.2499], ["Pt", "4i", 0, 0.5, 0.1238], ["Pt", "4i", 0, 0.5, 0.3758], ["Zn", "1b", 0, 0, 0.5], ["Zn", "2g", 0, 0, 0.2551]], "relaxed_in": "r²SCAN", "starting_structure": "a calculated one from the Alexandria database"}, "ground_state": {"method": "r²SCAN", "program": "dft", "energy_above_hull_meV_per_atom": 3, "magnetic_order": "ferromagnetic", "kind_of_order_is_decided_in_this_method": false}, "notes_on_the_results": {"notes": ["The plasma frequency is 4.38 eV in the ab plane and 2.61 along c, with a root mean square of 3.88.", "The resistivity times λ is 9.19 × 10⁻¹⁶ Ω m² in the ab plane and 23.6 along c, with a harmonic mean of 11.5.", "The mean plasma frequency is 2.78 eV for the majority spin and 2.72 eV for the minority spin, which add in squares. In these sums the two spins have 0.44 and 0.38 states per eV and atom, with root-mean-square velocities of 3.17 and 3.34 × 10⁵ m/s. With one relaxation time, the current's spin polarisation is 2%, in favour of the majority spin.", "The remaining notes are on the crystal's structure and ground state.", "The magnetic order is undecided, since the lowest states are too close to rank with confidence. DFT often gives a metal weak moments that the real one lacks, so this one's may not be real."]}, "run_times": {"this_property": ["r²SCAN single point with band energies, 8 runs (16 atoms, 1,152 k-points, spin-polarised): from 57 s to 2.5 min (both of those: bands at 320 k-points) on 16 vCPUs, summing to 15 min.", "BoltzTraP2, band interpolation and Boltzmann transport, 4 runs (16 atoms): from 4 s (28 bands, 44 irreducible k-points) to 10 s (28 bands, 588 irreducible k-points) on 4 vCPUs (Intel Xeon), summing to 26 s.", "Together these used 4.0 vCPU-hours."]}}